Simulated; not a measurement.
{"material": "amorphous Zr₄₉Y₃₁Hf₂₀ oxynitride with 11% N", "family": "amorphous high-κ oxides", "design": {"base": "Zr", "second": "Y", "second_percent": 31, "third": "Hf", "third_percent": 20, "fourth": null, "fourth_percent": 0, "nitrogen": 11}, "nominal_atomic_percent": {"Hf": 7.28, "N": 7.0, "O": 56.62, "Y": 11.28, "Zr": 17.83}, "method": "One cell of this glass, which learned potentials quenched from the melt and DFT then relaxed. One cell's values scatter about the glass's. Springs kept the hot anions from pairing. So fast a quench leaves more disorder than a real glass has, and the composition may really crystallise or unmix. VASP then calculated the cells in r²SCAN+rVV10 at one k-point, without spin. A cell counts as relaxed if no force is over 0.15 eV/Å. A learned potential proposes how the ions follow a strain or a field, and directions in which it slides are pinned. That can leave one cell's modulus a fifth too high. The moduli are Voigt's averages, an upper bound. Neighbours are counted within 1.32 times the cation's usual distance to its three nearest anions, and their means are over the cations. The mean bond length averages each kind of bond's median. The formation energy is from the elements' crystals and molecules, whose runs had their own cutoff and k-meshes, with no correction. The electrons' responses are plain r²SCAN's. The spectrum is of independent electrons on a finer mesh, with the empty bands raised by HSE06's shift. Tauc's line is fitted where α is 30,000 to 200,000 per cm, and no gap is given where it ends well below the cells' lowest transitions. The index is at 633 nm, from ε∞ in a finite field, with that spectrum's dispersion.", "check_against_measurements": {"summary": "Against measurements on dense films and bulk glasses of oxides and oxynitrides, this method's mean error, and its root-mean-square error in a change, were: density 1% low and 5% (45 cases); Young's modulus 18% low and 21% (29 cases); index 1% high and 3% (34 cases); dielectric constant κ 3% low and 37% (76 cases); Tauc gap 13% low and 23% (31 cases, and 1 with no value). Over amorphous materials of all sorts, they were 1% high and 2% for 50 bond lengths, and 1% high and 13% for 53 coordination numbers. No formation energy or thermal conductivity was compared.", "properties": {"density": {"bar": "met", "least_change_taken_as_resolved": "12%"}, "Young's modulus": {"bar": "missed, with an error in a change of 21% (23% among films), against a bar of 11% and 64% for predicting no change", "least_change_taken_as_resolved": "26%"}, "refractive index": {"bar": "missed, with an error in a change of 4.1% among films, against a bar of 3.5% and 19% for predicting no change", "least_change_taken_as_resolved": "7%"}, "dielectric constant κ": {"bar": "missed, with an error in a change of 37% (45% among films), against a bar of 15% and 90% for predicting no change", "least_change_taken_as_resolved": "57%"}, "Tauc gap": {"bar": "missed, with an error in a change of 23%, against a bar of 9% and 39% for predicting no change", "least_change_taken_as_resolved": "26%"}, "mean bond length": {"bar": "missed, with an error in a change of 2.7% among films, against a bar of 2% and 22% for predicting no change", "least_change_taken_as_resolved": "4%"}, "mean coordination number": {"bar": "missed, with an error in a change of 13% (15% among films), against a bar of 10% and 69% for predicting no change", "least_change_taken_as_resolved": "17%"}}}, "known_limit": "In the comparison with measurements, five of nine films with much La or Zr had a calculated κ of 1.6 to 1.8 times the measured one, though two of LaLuO₃ had a third too little. So a rise in κ that comes from adding either may not be real.", "atoms_in_the_cell": {"Hf": 7, "N": 6, "O": 57, "Y": 12, "Zr": 17}, "density_g_per_cm3": 5.954, "youngs_modulus_gpa": 121.531, "mean_coordination": 6.139, "mean_bond_length_angstrom": 2.191, "formation_energy_ev_per_atom": -3.505, "bulk_modulus_gpa": 114.856, "shear_modulus_gpa": 45.908, "failures": [], "structure_from_the_learned_potential": {"cubic_cell_side_angstrom": 11.066, "positions_angstrom": {"Hf": [[1.806, 3.918, 10.567], [8.294, 7.879, 5.629], [9.208, 4.823, 4.489], [10.458, 8.893, 0.176], [5.752, 8.721, 3.666], [2.776, 9.198, 3.987], [1.944, 1.447, 8.281]], "N": [[4.501, 10.355, 3.82], [8.103, 0.547, 6.948], [3.885, 10.895, 0.574], [4.842, 6.508, 7.561], [2.274, 2.536, 0.997], [5.362, 7.511, 2.068]], "O": [[1.996, 10.53, 8.862], [2.176, 3.217, 3.772], [6.717, 6.919, 4.497], [3.256, 8.366, 10.132], [2.992, 3.031, 9.13], [7.623, 4.408, 3.381], [4.94, 1.62, 5.787], [9.152, 3.223, 7.984], [6.786, 9.869, 2.268], [3.287, 4.74, 6.31], [2.185, 2.328, 6.478], [6.248, 9.552, 9.807], [8.67, 9.933, 0.188], [7.474, 5.891, 8.817], [1.646, 7.933, 7.385], [7.832, 8.347, 7.661], [0.378, 5.363, 6.815], [8.896, 9.364, 4.431], [1.845, 11.023, 3.123], [1.493, 5.899, 4.448], [8.943, 7.484, 10.533], [9.862, 6.795, 4.536], [0.146, 0.658, 7.338], [2.434, 8.132, 2.31], [9.722, 0.756, 4.782], [8.525, 5.858, 6.387], [4.532, 2.059, 2.966], [7.17, 1.132, 3.515], [4.069, 7.823, 4.84], [2.671, 5.704, 9.859], [5.156, 4.663, 1.045], [6.146, 3.66, 8.864], [10.48, 1.178, 2.096], [2.314, 5.192, 1.447], [8.232, 3.249, 5.637], [10.328, 9.335, 9.074], [10.158, 5.203, 9.58], [4.503, 8.978, 7.992], [8.946, 1.252, 10.133], [5.663, 6.839, 10.389], [10.186, 8.316, 6.695], [10.297, 8.777, 2.149], [6.478, 1.36, 0.781], [0.633, 2.454, 9.45], [0.167, 6.981, 0.498], [0.745, 10.346, 0.244], [4.105, 0.743, 8.294], [8.246, 3.974, 10.967], [7.625, 6.118, 1.11], [5.912, 4.291, 6.178], [2.585, 10.452, 5.825], [10.71, 3.476, 4.749], [10.162, 5.108, 2.534], [6.587, 9.373, 5.536], [4.787, 4.761, 3.735], [10.956, 3.86, 0.407], [0.856, 8.689, 4.497]], "Y": [[0.543, 6.993, 2.678], [4.468, 3.058, 7.498], [3.068, 1.279, 4.575], [8.279, 10.511, 9.031], [10.739, 10.389, 3.491], [8.439, 0.769, 1.218], [3.54, 6.978, 0.77], [4.698, 10.469, 6.42], [6.247, 2.928, 4.385], [9.511, 6.919, 8.488], [7.061, 8.333, 0.602], [0.272, 3.119, 2.46]], "Zr": [[9.776, 3.038, 9.871], [7.539, 4.348, 7.385], [0.495, 7.089, 5.803], [7.829, 10.99, 4.977], [9.617, 5.644, 0.461], [2.024, 0.432, 1.123], [3.117, 7.132, 8.535], [6.251, 5.763, 2.582], [6.146, 7.703, 8.582], [0.585, 9.757, 7.659], [5.348, 0.393, 2.007], [6.498, 4.864, 10.475], [3.529, 3.744, 2.217], [4.111, 10.233, 9.699], [4.695, 5.977, 5.613], [9.598, 1.794, 6.493], [1.477, 4.173, 5.584]]}}, "structure_relaxed_by_dft": {"cubic_cell_side_angstrom": 11.07, "positions_angstrom": {"Hf": [[1.805, 3.931, 10.57], [8.301, 7.896, 5.635], [9.205, 4.827, 4.504], [10.452, 8.88, 0.168], [5.763, 8.74, 3.663], [2.777, 9.204, 3.983], [1.961, 1.448, 8.3]], "N": [[4.507, 10.375, 3.835], [8.116, 0.549, 6.956], [3.864, 10.889, 0.588], [4.869, 6.521, 7.541], [2.274, 2.541, 1.001], [5.372, 7.514, 2.067]], "O": [[2.003, 10.53, 8.876], [2.178, 3.222, 3.786], [6.724, 6.931, 4.482], [3.242, 8.373, 10.134], [3.006, 3.035, 9.155], [7.619, 4.416, 3.398], [4.953, 1.615, 5.79], [9.168, 3.235, 7.982], [6.773, 9.877, 2.251], [3.281, 4.769, 6.325], [2.203, 2.34, 6.497], [6.252, 9.545, 9.811], [8.671, 9.932, 0.175], [7.493, 5.886, 8.837], [1.644, 7.924, 7.39], [7.842, 8.343, 7.666], [0.351, 5.367, 6.813], [8.889, 9.374, 4.42], [1.842, 11.037, 3.128], [1.498, 5.901, 4.453], [8.944, 7.481, 10.537], [9.866, 6.802, 4.54], [0.157, 0.664, 7.356], [2.422, 8.132, 2.308], [9.73, 0.761, 4.787], [8.51, 5.869, 6.382], [4.537, 2.065, 2.974], [7.185, 1.137, 3.502], [4.076, 7.834, 4.818], [2.677, 5.708, 9.849], [5.162, 4.654, 1.056], [6.153, 3.663, 8.86], [10.474, 1.185, 2.103], [2.313, 5.187, 1.433], [8.236, 3.247, 5.637], [10.352, 9.302, 9.082], [10.173, 5.198, 9.587], [4.508, 8.978, 8.003], [8.958, 1.246, 10.121], [5.644, 6.833, 10.391], [10.187, 8.332, 6.687], [10.278, 8.771, 2.146], [6.477, 1.355, 0.762], [0.646, 2.474, 9.447], [0.167, 6.979, 0.497], [0.717, 10.355, 0.254], [4.093, 0.748, 8.296], [8.254, 3.961, 10.976], [7.612, 6.106, 1.091], [5.913, 4.291, 6.174], [2.577, 10.446, 5.831], [10.712, 3.481, 4.759], [10.153, 5.111, 2.546], [6.597, 9.385, 5.539], [4.787, 4.759, 3.738], [10.954, 3.86, 0.416], [0.856, 8.694, 4.49]], "Y": [[0.532, 6.999, 2.683], [4.463, 3.063, 7.507], [3.071, 1.276, 4.582], [8.293, 10.5, 9.032], [10.734, 10.38, 3.488], [8.442, 0.772, 1.198], [3.535, 6.984, 0.759], [4.7, 10.466, 6.423], [6.248, 2.921, 4.391], [9.535, 6.915, 8.491], [7.06, 8.331, 0.596], [0.271, 3.128, 2.472]], "Zr": [[9.791, 3.038, 9.874], [7.54, 4.348, 7.387], [0.495, 7.093, 5.801], [7.839, 11.01, 4.987], [9.614, 5.635, 0.471], [2.004, 0.435, 1.126], [3.135, 7.138, 8.531], [6.252, 5.758, 2.583], [6.161, 7.693, 8.594], [0.596, 9.761, 7.654], [5.344, 0.404, 2.004], [6.502, 4.856, 10.481], [3.528, 3.75, 2.22], [4.109, 10.232, 9.705], [4.707, 5.982, 5.601], [9.616, 1.802, 6.497], [1.48, 4.173, 5.599]]}}, "run_times": ["melt and quench on the learned potential PET-MAD-S 1.6 (with VASP's single points, to correct its pressure), 6 runs (99 atoms): 6,630 to 11,211 s each on 4 vCPUs (AMD EPYC).", "r²SCAN+rVV10 relaxation in VASP, 6 runs (99 atoms): 429 to 625 s each on 16 vCPUs (AMD EPYC, Intel Xeon).", "r²SCAN response to a field in VASP, 4 runs (99 atoms): 1,592 to 2,504 s each on 16 vCPUs (AMD EPYC, Intel Xeon).", "r²SCAN+rVV10 force constants in VASP, 4 runs (99 atoms): 523 to 747 s each on 16 vCPUs (AMD EPYC).", "r²SCAN+rVV10 elastic constants in VASP, 6 runs (99 atoms): 1,106 to 1,250 s each on 16 vCPUs (AMD EPYC).", "HSE06 levels in VASP, 4 runs (99 atoms): 286 to 397 s each on 16 vCPUs (AMD EPYC).", "r²SCAN optical spectrum in VASP, 4 runs (99 atoms): 578 to 1,502 s each on 16 vCPUs (AMD EPYC, Intel Xeon)."]}